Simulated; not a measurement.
{"formula": "TlCr2Br6", "space_group": "P-31m", "property": "magnetic ground state among collinear orders", "method": {"name": "r²SCAN+U+rVV10 (U = 1 eV on Cr)", "program": "dft", "known_error": "On oxides and halides with a U in our tests, it told rightly whether a magnet has a net moment or is an antiferromagnet in 158 of 184, missed measured ordered moments by 0.3 μB on average, and gave an order to 10 of 11 that really have none. Its competing phases and elements may have used any of our builds. Put on one zero, their energies agreed within 0.13 meV per atom in nine of ten, but about one magnetic run in fifty ended in another state."}, "notes": ["The moments are spins alone, and a site's is that within a sphere whose radius is about 0.4 of its atom's shortest bond.", "The values with spin–orbit coupling rest on a further run, with no atom moved and the spins started along c. All the others leave it out.", "The polarisation is averaged over about 0.1 eV."], "caution": "Some of these results are doubtful; see the notes after them.", "structure": {"cell": {"a": 6.692, "c": 7.103}, "sites": [["Tl", "1a", 0, 0, 0], ["Cr", "2d", "1/3", "2/3", 0.5], ["Br", "6k", 0.3701, 0, 0.2926]], "relaxed_in": "r²SCAN+U+rVV10 (U = 1 eV on Cr)", "starting_structure": "a calculated one from the Alexandria database"}, "values": {"magnetic_order": "ferromagnetic", "kind_of_order_is_decided_in_this_method": false, "net_moment_μB_per_formula_unit": 7.0, "magnetisation_T": 0.3, "site_moments_μB": {"Cr": 3.29, "Br": -0.05}, "spin_polarisation_at_fermi_level_percent": 100, "whole_band_gap_of_the_insulating_spin_eV": 3.65, "with_spin_orbit": {"sizes_of_spin_moments_μB": {"Cr": 3.29}, "net_spin_moment_μB_per_formula_unit": 7.0}, "without_it_on_the_same_k_points": {"sizes_of_spin_moments_μB": {"Cr": 3.29}, "net_spin_moment_μB_per_formula_unit": 7.0}, "list_of_orders": [{"order": "parallel spins", "energy_meV_per_magnetic_atom": 0}, {"order": "spins opposed in none of the Cr–Cr pairs at 3.80 Å, none at 3.98 Å and all at 7.10 Å", "energy_meV_per_magnetic_atom": 3.3}, {"order": "spins opposed in half of the Cr–Cr pairs at 3.80 Å, none at 3.98 Å and all at 7.10 Å", "energy_meV_per_magnetic_atom": 7.4}, {"order": "spins opposed in half of the Cr–Cr pairs at 3.80 Å, none at 3.98 Å and none at 7.10 Å", "energy_meV_per_magnetic_atom": 7.9}, {"order": "spins opposed in all of the Cr–Cr pairs at 3.80 Å, none at 3.98 Å and none at 7.10 Å", "energy_meV_per_magnetic_atom": 11.8}]}, "ground_state": {"method": "r²SCAN+U+rVV10", "program": "dft", "energy_above_hull_meV_per_atom": 57}, "notes_on_the_results": {"notes": ["By their coarse meshes of k-points, the list's energies can be several meV off.", "The magnetic order is undecided, since the lowest states are too close to rank with confidence. One of them has opposed spins and no net moment, and the values are for another.", "This is the lowest state found from 12 collinear starts. The list's distances and energies, per Cr, are from rougher runs with fewer k-points, on the structure relaxed from parallel spins. With the two compared states relaxed and with the full k-points, the best other state lies 3.2 meV per Cr higher. The list leaves out further states, from +12.9 up.", "In its magnetic order, a distortion strains the crystal by up to 1.6% and shifts atoms by up to 0.07 Å, which is averaged out in the structure that is given. Before that averaging, Cr has 6 Br (2 at 2.52, 2 at 2.60 and 2 at 2.62 Å).", "The electrons with a U may settle in several states, and this is the lowest that a search found in this cell. A run that starts from free atoms' orbitals, with high parallel spins, ends instead in another metallic state. That lies 5 meV per atom above the lowest state that a search of the orbitals finds, with both on a starting guess that a learned potential had relaxed and DFT hadn't.", "It is a half-metal, with its gap in the minority spin.", "The crystal comes out as a metal with its U, which suits insulators: a U favours moments, and an order of charges or orbitals that would open a gap can be missed."]}}